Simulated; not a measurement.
{"formula": "Rh2O3", "space_group": "Pbcn", "property": "point defect", "of": {"defect": "F on O's site", "site": ["O", "4c", 0, 0.5511, 0.25]}, "method": {"name": "r²SCAN supercell at one k-point, searched from several starting structures in PBEsol, corrected for its size, and set against HSE06's band edges", "program": "VASP 6.6.1, with our DFT code for the band edges and the permittivity, and pydefect 0.10.1 for the correction"}, "notes": ["Charges from +1 to −1 were calculated, in a supercell of 80 atoms whose images lie 10.4 Å apart. There, at one mean-value k-point, away from Γ, VASP relaxed eleven defect structures with PBEsol, and then, with r²SCAN, the best at each charge that the defect held. A relaxation stops, often at its first step in the second functional, once it is predicted to gain under 4 meV more in the first or 8 meV in the second, and that gain is counted. One that runs out of steps may have up to 50 meV left. The size correction (after Kumagai and Oba) uses a static permittivity of 15.7 to 18.1 by axis. Of two sites it is on the one that is lowest at a charge of +1, by 0.05 eV in PBEsol. Its other charges were started only there, and on another site its levels may differ.", "Only the nearest neighbours are listed, so longer bonds may be left out. In such a compound of Rh, HSE06's gap may be too wide as well as too narrow, and the levels' depths err with it. The edges' error also passes into the formation energies of charged states, and of those with a shallow or localised carrier.", "The remaining notes are on the crystal's structure and ground state.", "The measured crystal that matches it was made under high pressure, and may be only metastable at normal pressure."], "caution": "Some of these results are doubtful; see the notes after them.", "structure": {"cell": {"a": 7.265, "b": 5.183, "c": 5.389}, "sites": [["Rh", "8d", 0.1063, 0.2497, 0.0308], ["O", "4c", 0, 0.5511, 0.25], ["O", "8d", 0.1512, 0.1062, 0.3872]], "relaxed_in": "r²SCAN", "starting_structure": "a measured one from the Crystallography Open Database"}, "values": {"host_band_gap_eV": 2.54, "stable_charges": [1, 0], "transition_levels": [{"charges": "+1/0", "above_valence_band_eV": 2.48, "below_conduction_band_eV": 0.06, "kind": "shallow donor"}], "formation_energy_with_fermi_level_at_valence_band_top_eV": {"+1": -0.24, "0": 2.24}, "formation_energy_with_fermi_level_in_mid_gap_eV": 1.03, "growth_for_these_energies": {"favours_the_defect": "most", "chemical_potentials_from_elements_at_0_K_eV": {"F": -2.42, "O": -1.49}, "in_equilibrium_with": ["elemental Rh", "solid RhF₃ from the Materials Project"]}}, "ground_state": {"method": "r²SCAN", "program": "our DFT code", "energy_above_hull_meV_per_atom": 0, "magnetic_order": "none"}, "notes_on_the_results": {"notes": ["Aligned by the mean electrostatic potential, HSE06's valence-band top lies 1.01 eV below r²SCAN's, and its conduction-band bottom 0.59 eV above r²SCAN's, whose gap is 0.94 eV with the supercell's settings. Unless it is said below, a deep level stays put while those edges move, so its depth changes by that edge's shift.", "The level (+1/0) is shallow: no deeper state of its electron was found by a search that began in PBEsol, and a hydrogen-like model with a calculated band mass of 1.3 free-electron masses binds it by roughly 0.062 eV.", "At a charge of +1, it has 4 Rh at 2.05 to 2.23 Å, where O had 4 Rh at 1.99 to 2.11 Å.", "This method can miss carriers that trap themselves on low-spin Co in its oxides, so it may miss one on Rh here, and a shallow level may in truth be deep. At a charge of −1 the extra electrons spread widely from each of the search's usual starting structures that settled in PBEsol, whose conduction band lies too low. So four distorted starting structures were relaxed again at a k-point where that band lies 0.16 eV higher. None gave a settled structure with those electrons localised in the gap. A DX centre isn't ruled out.", "With the Fermi level at the valence-band top, the formation energy is 5.08 eV at a charge of −1. By these runs that charge is never stable, and in a larger cell the defect may not keep it.", "F₂ and O₂ are taken as no richer than at 1000 K and 1 bar, and all else is at 0 K. With the Fermi level less than 0.24 eV above the valence-band top its energy is below zero, so it would form until it had pushed the Fermi level back.", "The remaining notes are on the crystal's structure and ground state.", "In our tests on compounds of Rh, Ir, Pd, Pt or Au with oxygen or a halogen, so narrow a gap in r²SCAN was typically 45 to 65% narrower than HSE06's, which may itself be too wide."], "on_the_method": {"known_error": "Twenty donors' levels were 0.15 eV from measured ones on average, but the seven deeper than 0.1 eV were 0.4 off and the worst 1.4; formation energies were 0.5 eV off for Schottky and Frenkel pairs, nearly all in halides, and a like calculation of neutral oxygen vacancies was 0.8 eV off."}}, "run_times": {"this_property": ["Our DFT code, r²SCAN single point (20 atoms, 54 k-points): 7 s on 4 vCPUs (AMD EPYC).", "Our DFT code, HSE06 single point with band energies (20 atoms, 90 k-points, bands at 4 k-points): 3.0 min on 16 vCPUs (AMD EPYC).", "Our DFT code, r²SCAN single point with band energies (20 atoms, 96 k-points, bands at 4 k-points): 13 s on 4 vCPUs (AMD EPYC).", "Our DFT code, r²SCAN DFPT Γ-point phonons, permittivity and Born charges with their ground state (20 atoms, 120 k-points, further k-points of its own for the field's response): 73 s on 16 vCPUs (AMD EPYC).", "pydefect, finite-size charge corrections, 11 runs: 2 s each on 4 vCPUs (AMD EPYC), summing to 22 s.", "Its runs, timed or not, include those on the perfect crystal, and any on an element, but not those behind its hull of competing phases."]}}